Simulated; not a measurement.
{"formula": "Pd2AuF8", "space_group": "C2/m", "property": "relaxed structure and formation energy", "method": {"name": "r²SCAN", "program": "dft", "known_error": "On oxides and halides in our tests, it missed measured formation enthalpies by 0.07 eV per atom and volumes by 1% on average. Its competing phases and elements may have used any of our builds. Put on one zero, their energies agreed within 0.13 meV per atom in nine of ten, but about one magnetic run in fifty ended in another state."}, "notes": ["A learned potential took the relaxation's first steps, and DFT finished it. No distortion of lower symmetry was looked for, except any that an order of spins or orbitals brings, so the crystal may be unstable against one.", "The values with spin–orbit coupling rest on a further run, with no atom moved and the spins started along c. All the others leave it out.", "The hull is built from a list of measured and predicted phases of these elements, in the same method. Most of those were relaxed by a learned potential and then loosely by DFT, which in a few left the potential's cell as it was.", "In our tests the cohesive energies of 22 transition metals missed by 0.4 eV per atom on average, and a compound carries its elements' errors in proportion.", "A label such as F1 counts that element's sites, in the structure's order.", "The formation energy is relative to fcc Pd (ferromagnetic in r²SCAN, unlike the real metal; the moments lower that metal by about 10 meV per Pd atom), fcc Au and F₂ molecules.", "Our list of phases has no other structure of this formula, so none was compared.", "Its gap is called direct or indirect in the zone of the magnetic cell, which is twice as large as the crystal's primitive cell and folds its bands.", "r²SCAN can choose the wrong magnetic order, or give one to a crystal that really has none."], "caution": "Some of these results are doubtful; see the notes after them.", "structure": {"cell": {"a": 10.446, "b": 6.773, "c": 4.449, "beta": 91.24}, "sites": [["Pd", "4i", 0.3914, 0, 0.7518], ["Au", "2a", 0, 0, 0], ["F", "4i", 0.2101, 0, 0.7598], ["F", "4i", 0.4136, 0, 0.2528], ["F", "8j", 0.1055, 0.2085, 0.252]], "relaxed_in": "r²SCAN", "before_relaxation": {"source": "a calculated one from the Alexandria database", "space_group": "C2/m", "cell": {"a": 10.425, "b": 6.92, "c": 4.573, "beta": 92.37}, "sites": [["Pd", "4i", 0.3933, 0, 0.7522], ["Au", "2a", 0, 0, 0], ["F", "4i", 0.2086, 0, 0.7584], ["F", "4i", 0.4103, 0, 0.2565], ["F", "8j", 0.1026, 0.2071, 0.2476]]}}, "values": {"formation_energy_eV_per_atom": -1.264, "energy_above_hull_meV_per_atom": 98, "cohesive_energy_eV_per_atom": 2.96, "band_gap_eV": 0.7, "gap_is_direct": false, "least_direct_gap_eV": 0.74, "density_g_per_cm3": 5.93, "volume_Å3_per_atom": 14.3, "magnetic_order": "antiferromagnetic", "kind_of_order_is_decided_in_this_method": true, "net_moment_μB_per_formula_unit": 0.0, "formation_energy_with_spin_orbit_eV_per_atom": -1.27, "band_gap_with_spin_orbit_eV": 0.62, "dimensions_of_bonding": 3, "is_polar": false, "nearest_neighbours_Å": {"Pd–F": 1.89, "Au–F": 2.1}, "neighbours": {"Pd": "6 F at 1.89 to 2.24 Å [PdF₆ octahedron, uneven bonds, angles 82 to 98°]", "Au": "6 F (4 at 2.10 and 2 at 2.46 Å)", "F1": "1 Pd at 1.89 Å and 1 Au at 2.46 Å (Pd–F–Au 155°)", "F2": "3 Pd (1 at 2.04 and 2 at 2.24 Å)", "F3": "1 Pd at 1.97 Å and 1 Au at 2.10 Å (Pd–F–Au 133°)"}, "shortest_distances_of_other_pairs_Å": {"Pd–Pd": 3.13, "Pd–Au": 3.73}, "lowest_mixture_of_other_formulas": [{"formula": "PdF3", "space_group": "R-3", "share_of_atoms": 0.727, "formation_energy_eV_per_atom": -1.483, "structure_is_from": "our own calculations"}, {"formula": "Au3F8", "space_group": "P2_1/c", "share_of_atoms": 0.25, "formation_energy_eV_per_atom": -1.132, "structure_is_from": "the Materials Project"}, {"formula": "Au", "share_of_atoms": 0.023}], "energy_above_that_mixture_meV_per_atom": 98}, "notes_on_the_results": {"notes": ["Through its 6 F, Pd shares edges with 2 Pd, and corners with 2 Pd (Pd–F–Pd 168°) and 3 Au. Through its 6 F, Au shares corners with 6 Pd.", "In its magnetic order, a distortion strains the crystal by up to 0.4% and shifts atoms by up to 0.02 Å, which is averaged out in the structure that is given.", "Without a U, the gap in r²SCAN of a compound with moments on an open d shell can be several times too narrow."]}, "run_times": {"relaxation_and_ground_state": ["The learned potential PET-MAD, first guess at the structure, which DFT may not use (11 atoms): 16 s on 4 vCPUs (AMD EPYC).", "r²SCAN single point, 3 runs (11 atoms): from 10 s (192 k-points, light settings) to 13 s (60 k-points, spin-polarised) on 4 vCPUs (AMD EPYC), summing to 35 s.", "r²SCAN single point, 25 runs (spin-polarised, light settings): from 7 s (11 atoms, 192 k-points) to 37 s (22 atoms, 128 k-points) on 16 vCPUs (AMD EPYC), summing to 5.6 min.", "r²SCAN relaxation, 6 runs (spin-polarised): from 20 s (22 atoms, 120 k-points, 2 steps) to 37 s (11 atoms, 252 k-points, 11 steps) on 16 vCPUs (AMD EPYC), summing to 3.0 min.", "r²SCAN single point with band energies, 4 runs (22 atoms, spin-polarised): from 10 s (36 k-points, bands at 17 k-points) to 40 s (120 k-points, bands at 240 k-points) on 16 vCPUs (AMD EPYC), summing to 1.7 min.", "r²SCAN+SOC single point with band energies (22 atoms, 36 k-points, bands at 17 k-points): 47 s on 16 vCPUs (AMD EPYC).", "Together these used 3.0 vCPU-hours."]}}